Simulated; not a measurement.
{"formula": "La3ZnO", "space_group": "Imma", "property": "orbital make-up of the electronic states", "method": {"name": "r²SCAN+rVV10, with Löwdin's projections of the states", "program": "our DFT code", "known_error": "In our tests on 61 crystals, our DFT code and VASP agreed within 0.05 eV on a centre and 1 point on a share nine times in ten, but another choice of orbitals often changes a share by 10 to 60% of itself, and typically moves a centre by 0.1 eV, or by 0.3 for an early metal's d and 0.7 for a metal's p."}, "notes": ["Our DFT code projects the states on free atoms' orbitals, made orthogonal by Löwdin's method, and our own script averages over energy, so counts and shares are approximate.", "A shell's centre is the mean energy of the middle 80% of its filled states, over all its element's atoms, and its marks are the means around their 10% and 90% points. Its count includes its share of the bonds, so a formally empty shell has one too.", "What a shell has below the lowest energy that is counted, as in the 2s bands of N, O and F, is left out, so its count can be short.", "In our tests against measurement (in arXiv:1505.05245 and arXiv:2007.11150), r²SCAN put the d states of Zn and Cd 1.6 to 3.2 eV too high.", "Energies are from the Fermi level, and states are counted down to −12 eV, or −17 for Zn 3d. A shell may have gaps between its marks, so its centre is a mean and needn't be a level. Weight in a distant band can pull a mark far out, and the centre too.", "Densities of states are of both spins, and are converged to about 5%, except beside narrow peaks and in dips. Those at the Fermi level are averaged over about 0.1 eV, so beside a steep edge they take in its tail.", "The rest of the states lies in shells that aren't named, such as most elements' outer s, or in no orbital, as between the atoms. Most metals' empty p shells aren't projected on, so their neighbours' counts and shares take in part of that weight.", "The d shell of La is wide enough to take in part of the neighbours' states, so its weight in the filled states and at the Fermi level can be too high.", "The f shell of La is empty in the free atom, so its count is mixed in from other states, and its weight in the filled states and at the Fermi level depends much on the projection."], "values": {"filled_shells": {"La 5d": {"electrons_per_atom": 2.2, "centre_eV": -1.55, "lower_mark_eV": -5.4, "upper_mark_eV": -0.3}, "La 4f": {"electrons_per_atom": 0.1, "centre_eV": -2.19, "lower_mark_eV": -5.7, "upper_mark_eV": -0.2}, "Zn 3d": {"electrons_per_atom": 9.9, "centre_eV": -6.92, "lower_mark_eV": -7.0, "upper_mark_eV": -6.9}, "O 2p": {"electrons_per_atom": 4.7, "centre_eV": -5.48, "lower_mark_eV": -6.3, "upper_mark_eV": -4.7}}, "states_at_the_fermi_level_per_eV_per_atom": 0.62, "mean_states_per_eV_per_atom_in_ranges_from_the_fermi_level": {"−1.5 to 0 eV": 0.78, "−0.3 to 0 eV": 0.57, "0 to 0.3 eV": 0.62, "0 to 1.5 eV": 1.09}, "shares_at_the_fermi_level_percent": {"La 5d": 78, "La 4f": 9, "O 2p": 1, "the rest": 11}, "states_at_the_fermi_level_per_eV_per_atom_of_its_element": {"La 5d": 0.81, "La 4f": 0.095, "Zn 3d": 0.012, "O 2p": 0.039}}, "structure": {"cell": {"a": 7.172, "b": 9.995, "c": 6.932}, "sites": [["La", "4e", 0, 0.25, 0.072], ["La", "8g", 0.25, 0.5342, 0.25], ["Zn", "4e", 0, 0.25, 0.513], ["O", "4a", 0, 0, 0]], "relaxed_in": "r²SCAN+rVV10", "starting_structure": "a calculated one from the Alexandria database"}, "ground_state": {"method": "r²SCAN+rVV10", "program": "our DFT code", "energy_above_hull_meV_per_atom": 14, "magnetic_order": "none"}, "notes_on_the_results": {"notes": ["Within 1.5 eV of the Fermi level the density of states, per eV and atom and averaged over about 0.1 eV, is highest (1.68) at the upper end of that range. Within 1.5 eV of the Fermi level it is lowest (0.51) at the lower end of that range."]}, "run_times": {"this_property": ["Our DFT code, r²SCAN+rVV10 single point with density of states (10 atoms, 7×7×7 k-mesh, 13×13×13 k-mesh for the density of states): 31 s on 16 vCPUs (AMD EPYC)."]}}